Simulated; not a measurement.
{"formula": "Ba3FeTa2O9", "space_group": "C2/m", "property": "relaxed structure and formation energy", "method": {"name": "r²SCAN+U (U = 2.5 eV on Fe)", "program": "dft", "known_error": "On oxides and halides with a U in our tests, it missed measured formation enthalpies by 0.03 eV per atom and volumes by 1% on average. Its competing phases and elements may have used any of our builds. Put on one zero, their energies agreed within 0.13 meV per atom in nine of ten, but about one magnetic run in fifty ended in another state."}, "notes": ["The values with spin–orbit coupling rest on a further run, with no atom moved and the spins started along c. All the others leave it out.", "The hull is built from a list of measured and predicted phases of these elements, in the same method. Most of those were relaxed by a learned potential and then loosely by DFT, which in a few left the potential's cell as it was.", "The energies of the metals with a U, and of O₂, F₂ and Cl₂, each have a shift that is fitted to measured formation enthalpies.", "A label such as Ba1 counts that element's sites, in the structure's order.", "The formation energy is relative to bcc Ba, Fe's fitted energy, bcc Ta and O₂'s fitted energy.", "Our list of phases has no other structure of this formula, so none was compared.", "Its gap is called direct or indirect in the zone of the magnetic cell, which is twice as large as the crystal's primitive cell and folds its bands.", "In our tests on oxides, the gap in r²SCAN with a U missed measured ones by 0.5 eV on average, and was about as often too wide as too narrow.", "r²SCAN+U can choose the wrong magnetic order, or give one to a crystal that really has none.", "With a U, an order of the d orbitals can distort a crystal far more than it really does."], "caution": "Some of these results are doubtful; see the notes after them.", "values": {"formation_energy_eV_per_atom": -3.182, "energy_above_hull_meV_per_atom": 0, "band_gap_eV": 1.96, "gap_is_direct": false, "least_direct_gap_eV": 2.17, "density_g_per_cm3": 7.77, "volume_Å3_per_atom": 13.86, "magnetic_order": "antiferromagnetic", "kind_of_order_is_decided_in_this_method": true, "net_moment_μB_per_formula_unit": 0.0, "formation_energy_with_spin_orbit_eV_per_atom": -3.18, "band_gap_with_spin_orbit_eV": 1.91, "dimensions_of_bonding": 3, "is_polar": false, "nearest_neighbours_Å": {"Ta–O": 1.92, "Fe–O": 2.14, "Ba–O": 2.87}, "neighbours": {"Ba1": "12 O at 2.87 to 2.90 Å [BaO₁₂ cuboctahedron]", "Ba2": "12 O at 2.88 to 2.95 Å [BaO₁₂ cuboctahedron]", "Fe": "6 O (4 at 2.14 and 2 at 2.19 Å) [FeO₆ octahedron]", "Ta": "6 O at 1.92 to 2.10 Å [TaO₆ octahedron]", "O1 and O2": "2 Ta at 2.08 to 2.10 Å (180° apart) and 4 Ba at 2.88 to 2.95 Å", "O3 and O4": "1 Ta at 1.92 to 1.93 Å, 1 Fe at 2.14 to 2.19 Å (Ta–O–Fe 176 to 178°) and 4 Ba at 2.87 to 2.92 Å"}, "shortest_distances_of_other_pairs_Å": {"Ba–Ta": 3.49, "Ba–Fe": 3.53}, "lowest_mixture_of_other_formulas": [{"formula": "Ba5Ta4O15", "space_group": "P-3m1", "share_of_atoms": 0.533, "formation_energy_eV_per_atom": -3.408, "structure_is_from": "the Materials Project"}, {"formula": "Ba2FeTaO6", "space_group": "Fm-3m", "share_of_atoms": 0.444, "formation_energy_eV_per_atom": -3.003, "structure_is_from": "the Materials Project"}, {"formula": "Fe", "share_of_atoms": 0.022}], "energy_above_that_mixture_meV_per_atom": -30}, "structure": {"cell": {"a": 10.09, "b": 5.759, "c": 7.159, "beta": 90.31}, "sites": [["Ba", "2a", 0, 0, 0], ["Ba", "4i", 0.3346, 0, 0.6615], ["Fe", "2c", 0, 0, 0.5], ["Ta", "4i", 0.3334, 0, 0.174], ["O", "2b", 0, 0.5, 0], ["O", "4e", 0.25, 0.25, 0], ["O", "4i", 0.1751, 0, 0.3213], ["O", "8j", 0.0858, 0.2572, 0.6786]], "relaxed_in": "r²SCAN+U (U = 2.5 eV on Fe)", "before_relaxation": {"source": "a calculated one, made by putting other elements into a structure from the Materials Project or the Crystallography Open Database and relaxing it with the learned potential PET-OMat", "space_group": "P-3m1", "cell": {"a": 5.857, "c": 7.212}, "sites": [["Ba", "1a", 0, 0, 0], ["Ba", "2d", "1/3", "2/3", 0.3376], ["Fe", "1b", 0, 0, 0.5], ["Ta", "2d", "1/3", "2/3", 0.8257], ["O", "3e", 0.5, 0, 0], ["O", "6i", 0.1731, 0.8269, 0.6782]]}}, "notes_on_the_results": {"notes": ["A learned potential took the relaxation's first steps, and DFT finished it. Its relaxation looked for no distortion of lower symmetry, except any that an order of spins or orbitals brings. A separate calculation of its harmonic phonons, in the same method, gave an imaginary mode. That may mean that the crystal would distort at 0 K, but in a metal or a magnet it can also be only an error of that calculation. These values are for the structure as given.", "The crystal's structure is within 0.1 Å of space group P-3m1.", "The crystal's relaxation began in space group P-3m1 with 15 atoms in the primitive cell, and didn't keep that symmetry.", "Through its 12 O, Ba1 shares faces with 6 Ba, 2 Fe and 6 Ta, and corners with 12 Ba. Through its 12 O, Ba2 shares faces with 6 Ba, 3 Fe and 5 Ta, and corners with 12 Ba. Through its 6 O, Fe shares faces with 8 Ba, and corners with 6 Ta. Through its 6 O, Ta shares faces with 8 Ba, and corners with 3 Fe and 3 Ta (Ta–O–Ta 180°).", "The lowest calculated mixture of competing phases rests on the fitted energy of Fe, with which that metal's compounds are usually off by 0.1 eV for each of its atoms, and seldom by over 0.3. Alloys and other metal-rich compounds of Fe are left out in r²SCAN+U, and one of them might lower the mixture.", "Occupations of the d shells' natural orbitals, out of 1 for each spin, with U = 2.5 eV on Fe: Fe, majority 1.00 × 2, 0.99 × 3 and minority 0.97, 0.11, 0.09, 0.04 × 2.", "The electrons with a U may settle in several states, and this is the lowest that a search found in this cell. The orbitals with a U have less symmetry than the starting structure, and the atoms were free to follow."]}, "run_times": {"relaxation_and_ground_state": ["r²SCAN+U single point (15 atoms, 4×4×4 k-mesh, spin-polarised): 18 s on 4 vCPUs (AMD EPYC).", "r²SCAN+U search for the lowest filling of the orbitals, 3 runs (spin-polarised, light settings): from 19 s (30 atoms, 8 k-points) to 2.5 min (15 atoms, 18 k-points) on 4 vCPUs (AMD EPYC), summing to 3.8 min.", "r²SCAN+U single point, 13 runs (15 atoms): from 10 s (48 k-points, light settings) to 42 s (4×4×4 k-mesh, spin-polarised) on 4 vCPUs (AMD EPYC), summing to 4.5 min.", "r²SCAN+U single point, 7 runs (30 atoms, spin-polarised, light settings): from 7 s (25 k-points) to 14 s (24 k-points) on 16 vCPUs (AMD EPYC), summing to 72 s.", "r²SCAN+U relaxation, 5 runs (spin-polarised): from 16 s (15 atoms, 48 k-points, 5 steps) to 47 s (30 atoms, 120 k-points, 2 steps) on 16 vCPUs (AMD EPYC), summing to 2.0 min.", "r²SCAN+U single point with band energies, 4 runs (30 atoms, spin-polarised): from 15 s (18 k-points, bands at 14 k-points) to 72 s (120 k-points, bands at 106 k-points) on 16 vCPUs (AMD EPYC), summing to 3.1 min.", "r²SCAN+U+SOC single point with band energies (30 atoms, 18 k-points, bands at 14 k-points): 4.2 min on 16 vCPUs (AMD EPYC).", "Together these used 3.4 vCPU-hours."]}}